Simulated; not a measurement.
{"material": "amorphous SiO₂/largely crystalline HfO₂ with an oxide layer of Pa", "family": "dipole layers between amorphous silica and largely crystalline hafnia", "design": {"dopant": "Pa", "codopant": null, "share": 50}, "added_cations_1e14_per_cm2": {"Pa": 7.26}, "method": "Learned potentials made this structure. NEP89 quenched the two films, and PET-MAD relaxed them, and then, with every mass set to 25 u, melted the middle of the stack at 5000 K, held it at 3200 K for 4.5 ps, cooled it to 1400 K in 9 ps and then to 100 K, and relaxed it. r²SCAN at 500 eV (PAW, Γ point, dipole correction) then relaxed it for up to 12 steps, towards 0.12 eV/Å. Atoms tagged 0 stayed where the potentials put them, and those tagged 2 moved as one body. The undoped stacks' and crystalline oxides' values were calculated beforehand in the DFT code, with the same PAW files. A threshold shift is the vacuum step of a blank, which is the same stack with a layer of HfO₂, less this stack's.", "check_against_measurements": "This method missed its check: for six elements, differences between mean shifts were 0.32 V off, where 0.25 was allowed and predicting no change gives 0.44. That supports a large change's direction, and not its size. The other quantities are unchecked. No measured shift was compared for Pa.", "limits": "There is no silicon channel, gate metal or fixed charge, and the layer was put at the interface by hand. The potentials have no explicit long-range electrostatics. PET-MAD's energies favour large dipoles more than r²SCAN's do, so it probably exaggerates differences between layers. The slab's free faces can set its gap. The melt's height is fixed by an assumed volume for each oxide, which the added thickness mostly repeats.", "note": "This is one small glass. Its step scatters from glass to glass by 0.6 to 1.2 V, depending on the layer, so only the mean of many is a prediction. A state's shares are as the DFT code divides it among the atoms, and another division would give other shares.", "zero_of_the_shifts": "The blank only adds HfO₂ to HfO₂, which should shift nothing, yet its vacuum step lies 0.26 ± 0.05 V from that of the stack with no layer, for an unknown cause. So the zero of these shifts is unsure by about that much, and those from the blank were mostly more negative than the measured ones.", "threshold_shift_of_all_cells_V": {"mean": -0.263, "standard_error": 0.056, "cells": 127, "mean_from_the_stack_with_no_layer": 0.001}, "r2SCAN": {"vacuum_step_hafnia_less_silica_eV": 0.115, "slab_gap_eV": 1.935, "highest_filled_state_shares": {"O": 0.96, "Si": 0.0, "Hf": 0.04, "Pa": 0.0}, "lowest_empty_state_shares": {"O": 0.1, "Si": 0.0, "Hf": 0.0, "Pa": 0.9}, "threshold_shift_V": -0.999, "largest_force_left_eV_per_angstrom": 0.109, "dopants": {"Pa": {"effective_coordination_number": 4.98, "oxygen_bond_angstrom": 2.149, "share_of_its_oxygens_on_Si": 0.26, "share_of_its_oxygens_on_Hf": 0.65}}, "Si_O_Si_bridges": 42, "oxygens_on_one_Si": 13, "O_O_bonds": 0}, "structure_from_the_learned_potentials": {"cell_angstrom": [10.5, 10.5, 30.0], "elements": "O Si O O O O Si O O O Si O O Si O O Si Si Si O O Si O O O Si Si O Si O O O Si O O Si Si O O Si O Si O Si O O O O Si Si O O Si O O Si O O Si O O O O O O O Si O O O Si O O O Hf O O O O O Hf O O Hf O O Hf O O O Hf O O O Hf O O O Hf O Hf O O O O O O O O O O O Hf O O Hf Hf Hf O O Hf O O Hf Hf Hf Hf Hf Hf Hf O O O Hf Hf Hf O O O O O O Hf O O O O O Pa O Pa Pa Pa O Pa O O O O O Pa O O Pa O O Pa O O O O O", "tags": "0100100010110011011101001011001101001001100010000001001000010111011011111122122211121122122121122121112221121222221121222221212221111111211112121111111111111111111111111111", "positions_angstrom": [[7.891, 5.193, 6.502], [9.292, 2.991, 9.676], [6.822, 0.282, 8.232], [1.609, 0.13, 8.182], [1.745, 1.926, 10.417], [0.536, 1.276, 6.06], [8.693, 3.921, 7.166], [8.406, 7.182, 8.203], [6.84, 5.222, 17.236], [0.491, 7.145, 8.095], [10.061, 5.219, 11.46], [7.94, 2.114, 10.013], [2.058, 3.404, 5.552], [9.74, 7.282, 9.142], [9.792, 6.124, 10.209], [6.714, 8.89, 10.379], [4.563, 2.6, 8.44], [1.743, 7.087, 11.837], [2.693, 3.268, 10.561], [5.417, 3.798, 11.883], [5.439, 8.671, 7.935], [9.621, 8.778, 11.594], [3.94, 5.146, 5.413], [1.858, 6.798, 5.822], [4.558, 5.881, 12.949], [4.308, 0.776, 6.112], [5.413, 5.4, 11.624], [0.604, 8.219, 11.876], [6.03, 9.64, 9.085], [7.02, 7.79, 6.029], [6.463, 7.636, 13.771], [4.683, 9.009, 12.372], [7.302, 1.797, 8.498], [9.566, 8.668, 9.957], [4.41, 7.724, 5.667], [0.564, 7.515, 6.499], [7.786, 6.49, 13.083], [9.622, 7.086, 5.871], [4.414, 2.258, 5.363], [4.105, 0.29, 15.096], [6.724, 0.157, 12.438], [1.221, 1.483, 8.984], [6.127, 2.892, 8.538], [3.434, 6.524, 6.149], [1.041, 5.572, 12.02], [3.928, 3.719, 7.486], [5.436, 10.142, 5.754], [4.317, 1.161, 7.703], [8.194, 6.815, 6.623], [3.628, 3.622, 5.897], [8.135, 2.38, 7.214], [0.422, 5.678, 15.553], [0.884, 2.815, 6.481], [3.536, 6.479, 7.759], [10.106, 1.701, 9.129], [1.424, 10.497, 6.56], [8.848, 4.271, 8.727], [2.868, 0.084, 5.824], [5.616, 8.594, 6.318], [9.905, 3.653, 11.0], [0.703, 9.109, 6.242], [6.911, 5.948, 11.805], [2.44, 4.65, 9.694], [5.034, 10.481, 10.13], [10.112, 3.799, 6.393], [4.042, 2.666, 9.932], [3.321, 6.024, 9.402], [1.507, 2.741, 7.997], [4.77, 5.814, 10.158], [8.51, 7.876, 12.397], [5.741, 9.768, 11.458], [2.522, 7.104, 10.382], [10.38, 0.946, 20.922], [3.464, 0.942, 16.465], [10.298, 0.578, 23.108], [8.55, 9.962, 22.821], [2.831, 0.291, 20.896], [6.798, 9.64, 24.632], [8.549, 7.238, 22.628], [8.546, 1.989, 22.621], [2.304, 2.615, 17.077], [3.341, 5.952, 20.963], [1.628, 6.149, 18.83], [5.047, 8.492, 24.21], [10.047, 5.973, 20.906], [3.106, 9.503, 14.933], [1.546, 8.494, 24.213], [1.546, 4.716, 22.823], [9.489, 6.661, 18.321], [5.047, 9.963, 22.818], [8.547, 3.24, 24.207], [7.839, 9.437, 20.423], [8.548, 4.713, 22.821], [5.252, 4.588, 19.625], [6.879, 3.548, 18.912], [3.298, 1.947, 24.577], [3.302, 7.198, 24.586], [8.443, 0.734, 14.799], [6.797, 5.827, 23.112], [1.395, 3.801, 20.218], [10.488, 4.858, 19.222], [8.679, 4.072, 19.342], [5.045, 4.715, 22.822], [6.794, 7.199, 24.58], [6.796, 1.948, 24.575], [0.438, 3.35, 17.682], [1.394, 0.895, 18.308], [5.043, 7.24, 22.626], [0.184, 8.634, 20.256], [5.045, 1.989, 22.621], [10.294, 1.946, 24.58], [1.547, 9.964, 22.82], [3.297, 0.578, 23.106], [1.544, 7.242, 22.631], [0.911, 1.366, 15.845], [8.46, 0.814, 20.356], [8.549, 8.492, 24.212], [6.029, 6.981, 17.223], [3.296, 9.64, 24.633], [1.544, 1.991, 22.623], [5.046, 3.24, 24.207], [10.299, 9.638, 24.636], [10.294, 7.196, 24.589], [1.761, 9.919, 16.746], [10.297, 5.83, 23.115], [2.712, 6.724, 17.189], [1.545, 3.242, 24.209], [6.799, 0.576, 23.105], [3.296, 5.83, 23.114], [7.3, 4.083, 15.566], [1.424, 7.904, 16.157], [10.238, 9.652, 16.936], [9.429, 8.523, 14.623], [4.234, 7.798, 13.908], [1.668, 1.693, 20.18], [5.186, 6.734, 20.39], [6.796, 4.388, 24.635], [6.99, 6.136, 21.057], [4.118, 8.492, 20.484], [4.305, 6.639, 18.444], [2.539, 8.745, 18.199], [10.296, 4.387, 24.637], [3.208, 4.612, 19.366], [3.295, 4.388, 24.637], [3.197, 2.617, 18.946], [6.904, 1.982, 20.122], [2.499, 7.28, 13.215], [7.432, 3.016, 13.629], [9.58, 1.639, 16.8], [9.43, 10.324, 12.065], [7.444, 9.35, 14.497], [0.443, 4.149, 14.312], [4.186, 3.508, 13.651], [5.571, 10.051, 15.235], [8.466, 1.637, 12.719], [2.388, 3.468, 15.048], [8.849, 0.805, 18.482], [7.511, 8.202, 16.439], [5.345, 3.85, 15.276], [4.214, 1.367, 13.907], [8.629, 7.512, 20.316], [2.643, 3.517, 12.142], [6.599, 7.536, 19.029], [9.76, 7.602, 16.399], [9.174, 5.413, 12.768], [7.812, 5.846, 14.635], [2.164, 8.575, 20.416], [4.392, 7.089, 15.871], [2.955, 4.621, 17.306], [9.289, 3.459, 15.514], [7.383, 2.676, 17.111], [10.389, 2.481, 13.259]]}, "structure_after_r2SCAN": {"cell_angstrom": [10.5, 10.5, 30.0], "elements": "O Si O O O O Si O O O Si O O Si O O Si Si Si O O Si O O O Si Si O Si O O O Si O O Si Si O O Si O Si O Si O O O O Si Si O O Si O O Si O O Si O O O O O O O Si O O O Si O O O Hf O O O O O Hf O O Hf O O Hf O O O Hf O O O Hf O O O Hf O Hf O O O O O O O O O O O Hf O O Hf Hf Hf O O Hf O O Hf Hf Hf Hf Hf Hf Hf O O O Hf Hf Hf O O O O O O Hf O O O O O Pa O Pa Pa Pa O Pa O O O O O Pa O O Pa O O Pa O O O O O", "tags": "0100100010110011011101001011001101001001100010000001001000010111011011111122122211121122122121122121112221121222221121222221212221111111211112121111111111111111111111111111", "positions_angstrom": [[7.891, 5.193, 6.502], [9.294, 2.993, 9.656], [6.822, 0.282, 8.232], [1.609, 0.13, 8.182], [1.752, 1.966, 10.418], [0.536, 1.276, 6.06], [8.693, 3.921, 7.166], [8.406, 7.182, 8.203], [7.54, 5.011, 17.138], [0.491, 7.145, 8.095], [10.174, 5.203, 11.441], [7.962, 2.102, 10.0], [2.058, 3.404, 5.552], [9.74, 7.282, 9.142], [9.89, 6.108, 10.193], [6.826, 8.84, 10.278], [4.563, 2.6, 8.44], [1.965, 6.988, 11.829], [2.8, 3.222, 10.632], [5.73, 3.746, 11.614], [5.439, 8.671, 7.935], [9.872, 8.71, 11.598], [3.94, 5.146, 5.413], [1.858, 6.798, 5.822], [4.921, 5.715, 12.886], [4.308, 0.776, 6.112], [5.668, 5.354, 11.451], [0.838, 8.124, 11.866], [6.03, 9.64, 9.085], [7.02, 7.79, 6.029], [6.769, 7.596, 13.668], [4.966, 8.917, 12.369], [7.302, 1.797, 8.498], [9.694, 8.66, 9.973], [4.41, 7.724, 5.667], [0.564, 7.515, 6.499], [7.924, 6.397, 13.013], [9.622, 7.086, 5.871], [4.414, 2.258, 5.363], [4.694, 0.201, 14.939], [7.098, 0.027, 12.388], [1.221, 1.483, 8.984], [6.127, 2.892, 8.538], [3.434, 6.524, 6.149], [1.196, 5.48, 11.966], [3.928, 3.719, 7.486], [5.436, 10.142, 5.754], [4.317, 1.161, 7.703], [8.194, 6.815, 6.623], [3.628, 3.622, 5.897], [8.135, 2.38, 7.214], [0.721, 5.674, 15.15], [0.884, 2.815, 6.481], [3.536, 6.479, 7.759], [10.112, 1.689, 9.134], [1.424, 10.497, 6.56], [8.848, 4.271, 8.727], [2.868, 0.084, 5.824], [5.616, 8.594, 6.318], [9.917, 3.643, 10.977], [0.703, 9.109, 6.242], [7.144, 5.97, 11.617], [2.58, 4.6, 9.741], [5.167, 10.482, 10.226], [10.112, 3.799, 6.393], [4.08, 2.558, 9.938], [3.433, 5.977, 9.378], [1.507, 2.741, 7.997], [4.926, 5.795, 10.052], [8.736, 7.841, 12.392], [6.002, 9.718, 11.464], [2.68, 7.06, 10.356], [11.371, 0.83, 20.812], [4.076, 0.907, 16.273], [11.31, 0.464, 22.98], [9.562, 9.848, 22.693], [3.755, 0.178, 20.702], [7.81, 9.526, 24.505], [9.561, 7.124, 22.501], [9.558, 1.874, 22.494], [3.021, 2.651, 16.914], [4.316, 5.787, 20.878], [2.543, 6.193, 18.919], [6.059, 8.378, 24.082], [10.954, 5.879, 20.74], [3.687, 9.408, 14.869], [2.559, 8.38, 24.086], [2.558, 4.601, 22.696], [10.405, 6.611, 18.126], [6.059, 9.849, 22.691], [9.559, 3.125, 24.08], [8.79, 9.34, 20.263], [9.56, 4.599, 22.694], [6.146, 4.467, 19.528], [7.746, 3.4, 18.877], [4.31, 1.833, 24.45], [4.314, 7.084, 24.458], [8.918, 0.664, 14.631], [7.809, 5.713, 22.985], [2.238, 3.695, 19.992], [11.356, 4.8, 19.024], [9.53, 4.056, 19.192], [6.057, 4.6, 22.694], [7.806, 7.085, 24.453], [7.808, 1.833, 24.448], [1.126, 3.378, 17.374], [2.161, 0.928, 18.113], [6.056, 7.125, 22.498], [1.053, 8.541, 20.184], [6.057, 1.874, 22.494], [11.306, 1.832, 24.453], [2.559, 9.85, 22.693], [4.309, 0.464, 22.979], [2.556, 7.127, 22.504], [1.541, 1.503, 15.617], [9.431, 0.713, 20.328], [9.561, 8.377, 24.084], [6.795, 6.799, 17.081], [4.308, 9.526, 24.506], [2.556, 1.877, 22.496], [6.058, 3.125, 24.08], [11.311, 9.524, 24.509], [11.307, 7.082, 24.462], [2.49, 9.893, 16.7], [11.309, 5.715, 22.988], [3.498, 6.756, 17.205], [2.558, 3.127, 24.082], [7.811, 0.462, 22.978], [4.308, 5.715, 22.986], [7.748, 3.843, 15.476], [2.111, 7.765, 16.128], [10.966, 9.687, 16.694], [9.984, 8.482, 14.467], [4.606, 7.653, 13.853], [2.608, 1.587, 20.036], [6.127, 6.609, 20.285], [7.808, 4.273, 24.508], [7.954, 6.05, 20.931], [4.974, 8.319, 20.387], [5.159, 6.502, 18.361], [3.337, 8.736, 18.097], [11.308, 4.272, 24.51], [4.089, 4.549, 19.246], [4.307, 4.273, 24.51], [4.06, 2.57, 18.716], [7.867, 1.878, 20.123], [2.826, 7.125, 13.149], [7.589, 2.86, 13.5], [10.259, 1.584, 16.631], [9.747, 10.252, 12.081], [7.972, 9.245, 14.363], [1.049, 3.972, 14.169], [4.804, 3.34, 13.515], [6.172, 10.045, 15.144], [8.865, 1.608, 12.653], [3.046, 3.547, 14.898], [9.852, 0.928, 18.466], [8.192, 8.054, 16.222], [5.77, 3.497, 15.307], [4.684, 1.215, 13.686], [9.549, 7.399, 20.195], [2.946, 3.459, 12.215], [7.51, 7.352, 18.844], [10.482, 7.572, 16.202], [9.328, 5.405, 12.757], [7.772, 5.62, 14.493], [3.035, 8.392, 20.382], [5.048, 7.038, 15.807], [3.59, 4.653, 17.223], [9.765, 3.343, 15.215], [8.122, 2.482, 17.052], [10.801, 2.426, 13.024]]}, "run_times": ["melt and quench of 2 cells with the learned potential PET-MAD, 64 runs (172 atoms): 2,159 to 5,336 s each on 4 vCPUs (AMD EPYC, Intel Xeon).", "r²SCAN relaxation, 128 runs (172 atoms): 265 to 5,356 s each on 16 vCPUs (AMD EPYC, Intel Xeon).", "HSE06 single point, 4 runs (172 atoms): 489 to 1,378 s each on 16 vCPUs (AMD EPYC, Intel Xeon)."]}